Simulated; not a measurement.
{"series": "adsorption of a growth species, as the crystal changes (reaction: GaCH₃(g) → GaCH₃*; face: (0001)-2×2 with N adatoms; cover: H)", "what_changes": "the crystal", "about": "These values are gathered from the members' own records, and the series may have further members that aren't given here. A pair of members is compared in the methods that have both. The methods disagree on it if two put it in opposite orders, each by more than any stated margin, and it's otherwise too close to tell if one is within that margin. Signs are counted likewise. A percentage is null where the mean size is within the margin. Agreement between methods doesn't show that they're right.", "quantities": [{"quantity": "the adsorption energy, in eV", "methods_and_checks": ["Plane-wave PAW DFT on slabs in the DFT code, with no zero-point terms. A learned potential proposed the structures, r²SCAN+rVV10 converged them, and any other method is a single point on those. This sort of step hasn't been checked against measurements. Where 17 of our saddles' energies from the gas were set against experiments, mostly for small molecules on silicon and metals, r²SCAN+rVV10 was off by 0.38 eV on average (70% of their mean size), and too low in 16. On the same structures the error was 0.30 eV (55%) in rev-vdW-DF2, 0.28 eV (51%) in RPBE. RPBE has no dispersion term, so can put a state that dispersion binds, as it does a large adsorbed molecule, far too high. The methods' agreement is therefore also counted without it."], "members": [{"member": "AlN", "note": "Other bonds changed too, so its value isn't this step's."}, {"member": "GaN", "note": "Its own record lists a doubt. It opens a bond of the surface's as it binds.", "r²SCAN+rVV10": -2.53, "HSE06-D3(BJ)": -2.58, "rev-vdW-DF2": -2.09, "RPBE": -1.59, "ωB97M-V": -2.39}, {"member": "InN", "note": "Its own record lists a doubt. It opens a bond of the surface's as it binds.", "r²SCAN+rVV10": -2.64, "HSE06-D3(BJ)": -2.71, "rev-vdW-DF2": -2.2, "RPBE": -1.75}], "agreement": {"margin": 0.03, "all methods but RPBE": {"on_each_member's_sign": {"agree": 2, "disagree": 0}, "on_each_pair's_order": {"agree": 1, "disagree": 0}}, "all methods": {"on_each_member's_sign": {"agree": 2, "disagree": 0}, "on_each_pair's_order": {"agree": 1, "disagree": 0}}, "HSE06-D3(BJ) against r²SCAN+rVV10": {"on_each_member's_sign": {"agree": 2, "disagree": 0}, "on_each_pair's_order": {"agree": 1, "disagree": 0}, "mean_difference": -0.06, "mean_absolute_difference_as_percent_of_the_mean_size": 2.3, "mean_absolute_difference_in_changes_between_members_as_percent_of_their_mean_size": 18.2}, "rev-vdW-DF2 against r²SCAN+rVV10": {"on_each_member's_sign": {"agree": 2, "disagree": 0}, "on_each_pair's_order": {"agree": 1, "disagree": 0}, "mean_difference": 0.44, "mean_absolute_difference_as_percent_of_the_mean_size": 17.0, "mean_absolute_difference_in_changes_between_members_as_percent_of_their_mean_size": 0.0}, "RPBE against r²SCAN+rVV10": {"on_each_member's_sign": {"agree": 2, "disagree": 0}, "on_each_pair's_order": {"agree": 1, "disagree": 0}, "mean_difference": 0.915, "mean_absolute_difference_as_percent_of_the_mean_size": 35.4, "mean_absolute_difference_in_changes_between_members_as_percent_of_their_mean_size": 45.5}}}]}